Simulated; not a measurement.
{"material": "amorphous BeO on monolayer MoS₂", "family": "amorphous insulators on monolayer channels", "design": {"channel": "MoS2", "host": "Be", "guest": null, "share": 0.3, "nitrogen": 0}, "what": "one periodic stack of amorphous BeO and monolayer MoS₂, with two interfaces", "formula": "Be84Mo12H8O88S24", "method": "A stack is periodic, with one perfect trigonal prismatic sheet of 12 formula units between the two faces of a film of the insulator. The film was melted and quenched alone by the learned potential PET-MAD, with every mass set to 25 u, and four hydrogens on each face, which extra anions balance (two H₂O in an oxide). Restraints kept it within 21 Å, the anions apart, and each hydrogen on an anion near its face. That potential, with D3's dispersion, laid the sheet on the film and set the stack's height. Then r²SCAN+rVV10 relaxed its atoms for up to about eight steps at Γ, and r²SCAN at one other k-point lined up the sheet and the film's middle by the potentials at their atoms. The insulator's edges are medians over 6 cells of the glass alone, which PET-MAD quenched and r²SCAN relaxed. They are from PBE0 with 1/ε∞ of exact exchange, in one snapshot of PET-MAD's zero-point and 300 K vibrations. The sheet is cut from the 2H crystal, as r²SCAN+rVV10 relaxes that. Its edges are the free sheet's in HSE06, each moved as spin–orbit coupling moves r²SCAN's. The code is our DFT code, but for the crystal, the spin–orbit shifts and the glass's ε∞, which are VASP's.", "check_against_measurements": {"summary": "This method failed its check, against 20 barriers for holes by photoemission on MoS₂ and WS₂ of one or more layers. A change of insulator was 1.31 eV off (root mean square), where 0.5 was allowed and predicting no change gives 1.28. The values were 1.0 eV off, and the worst, one each of TiO₂ and ZnO, 2.5 eV. Three changes of channel on silica were 0.95 eV off, against 0.57. Six conduction edges by internal photoemission were from 0.4 eV too low to 1.4 eV too high. These figures are from before hydrogen was tethered to the anions in the melt. The channel's gap, which the barrier for electrons subtracts, is unchecked, as are the density, the permittivity and the bonds.", "properties": {}}, "caveats": ["The barriers rest on the dipoles of the film's faces, which the potential and the assumed amount of hydrogen set, and the standard errors leave that out. The potential feels no long-range field, and nothing keeps a film unpolarised. So a stack's barriers are for the film's middle, between faces whose own can differ by 2 eV. An insulator that is grown on a sheet may meet it quite differently, and its screening of the sheet's gap isn't included.", "A stack has a gap if r²SCAN gives it over 0.3 eV at its one k-point. The others are averaged in, and the mean is unsound if they are the majority.", "By our own rule, a cell is partly crystallised if its cations' strongest Bragg peak is over half a perfect crystal's. Glassy ones have 0.15 to 0.4 of it, and some lie between.", "The hybrid's gaps of these glasses can miss those of real films by about 2 eV either way. Silica's is 9.9 eV against a measured 8.9 (Afanas'ev and Stesmans, 2000).", "The quick quench leaves defects in some films, such as molecules of water, or silicon with under four anions."], "this_stack": {"electron_barrier_ev": 3.487, "hole_barrier_ev": 2.76, "r2scan_gap_at_one_k_point_ev": 2.082}, "mean_of_all_stacks": {"electron_barrier_ev": 4.102, "hole_barrier_ev": 2.145, "percent_with_a_gap": 100.0}, "partly_crystallised": false, "strongest_bragg_peak_of_the_cations": 0.152, "closest_pair_across_without_hydrogen": {"atoms": "S–Be", "angstrom": 2.72}, "hydrogens_on_no_anion": 0, "oxygens_with_two_or_more_hydrogens": 1, "quench_ps": 15.0, "structure_from_learned_potential": {"lattice_angstrom": [[11.0, 0.0, 0.0], [-5.5, 9.526, 0.0], [0.0, 0.0, 22.841]], "sites_fractional": [["Mo", 0.1493, 0.6693, 0.07], ["S", 0.8159, 0.3374, 0.0031], ["S", 0.8163, 0.3375, 0.1393], ["Mo", 0.3163, 0.0033, 0.0702], ["S", 0.9817, 0.6693, 0.0021], ["S", 0.9812, 0.6686, 0.1376], ["Mo", 0.1504, 0.1706, 0.0703], ["S", 0.815, 0.836, 0.0025], ["S", 0.8147, 0.8352, 0.1383], ["Mo", 0.3163, 0.5029, 0.0705], ["S", 0.9823, 0.17, 0.0034], ["S", 0.9836, 0.1703, 0.1384], ["Mo", 0.4828, 0.8362, 0.0705], ["S", 0.1494, 0.5025, 0.0022], ["S", 0.1502, 0.5042, 0.1386], ["Mo", 0.4825, 0.3371, 0.0707], ["S", 0.1496, 0.0034, 0.0022], ["S", 0.1498, 0.0043, 0.138], ["Mo", 0.6485, 0.6687, 0.0706], ["S", 0.3162, 0.3365, 0.0025], ["S", 0.3159, 0.337, 0.1387], ["Mo", 0.8155, 0.0027, 0.071], ["S", 0.4831, 0.6697, 0.0025], ["S", 0.4825, 0.6698, 0.1386], ["Mo", 0.6497, 0.1709, 0.0711], ["S", 0.3169, 0.837, 0.0021], ["S", 0.3156, 0.8358, 0.1378], ["Mo", 0.8142, 0.5024, 0.0706], ["S", 0.4836, 0.1707, 0.0026], ["S", 0.4821, 0.1704, 0.1388], ["Mo", 0.9822, 0.8365, 0.0703], ["S", 0.6486, 0.5027, 0.0022], ["S", 0.6485, 0.5034, 0.1389], ["Mo", 0.9827, 0.3373, 0.0708], ["S", 0.6503, 0.0044, 0.0038], ["S", 0.6486, 0.0037, 0.1385], ["Be", 0.5692, 0.3022, 0.7305], ["Be", 0.0113, 0.504, 0.6203], ["Be", 0.7969, 0.1307, 0.2751], ["O", 0.6066, 0.8462, 0.6827], ["O", 0.1502, 0.1866, 0.3251], ["O", 0.9515, 0.3767, 0.48], ["O", 0.4359, 0.1696, 0.7042], ["O", 0.1212, 0.8535, 0.377], ["Be", 0.761, 0.6229, 0.2907], ["O", 0.9459, 0.9393, 0.2674], ["Be", 0.353, 0.2229, 0.574], ["O", 0.0001, 0.4029, 0.7866], ["O", 0.9153, 0.5681, 0.7545], ["Be", 0.7646, 0.0426, 0.4068], ["O", 0.1899, 0.4446, 0.292], ["O", 0.7337, 0.0585, 0.7409], ["Be", 0.0115, 0.8475, 0.2696], ["O", 0.2982, 0.9083, 0.5433], ["O", 0.0588, 0.8433, 0.5962], ["Be", 0.3593, 0.6375, 0.5497], ["Be", 0.4871, 0.4605, 0.539], ["Be", 0.6066, 0.898, 0.7504], ["O", 0.7228, 0.8526, 0.4756], ["O", 0.464, 0.4758, 0.3176], ["Be", 0.4492, 0.4971, 0.6345], ["Be", 0.0415, 0.9783, 0.731], ["O", 0.0874, 0.2614, 0.8615], ["O", 0.3919, 0.31, 0.5095], ["Be", 0.6496, 0.6931, 0.8036], ["O", 0.5694, 0.0324, 0.6375], ["O", 0.2527, 0.9414, 0.7754], ["O", 0.7353, 0.273, 0.5662], ["Be", 0.1051, 0.3695, 0.8157], ["Be", 0.3415, 0.7446, 0.348], ["Be", 0.0491, 0.6718, 0.2866], ["Be", 0.0907, 0.1508, 0.5543], ["O", 0.6761, 0.4057, 0.6876], ["O", 0.4668, 0.1693, 0.5857], ["Be", 0.2873, 0.6231, 0.8129], ["Be", 0.0113, 0.0839, 0.2934], ["Be", 0.7041, 0.7437, 0.5268], ["Be", 0.0373, 0.5587, 0.7777], ["Be", 0.6843, 0.5183, 0.6409], ["O", 0.8624, 0.6202, 0.6453], ["O", 0.6467, 0.8295, 0.8085], ["O", 0.3556, 0.3229, 0.6308], ["Be", 0.2414, 0.3784, 0.6146], ["Be", 0.7262, 0.2302, 0.362], ["O", 0.4857, 0.1354, 0.4735], ["O", 0.6699, 0.1093, 0.4051], ["O", 0.5653, 0.6424, 0.3977], ["O", 0.3217, 0.3334, 0.7392], ["Be", 0.561, 0.4134, 0.3253], ["O", 0.5413, 0.3655, 0.3961], ["O", 0.1752, 0.0654, 0.6912], ["O", 0.6285, 0.45, 0.5744], ["Be", 0.7803, 0.8723, 0.2686], ["Be", 0.6168, 0.3026, 0.5793], ["Be", 0.5147, 0.8656, 0.6367], ["O", 0.8902, 0.1122, 0.4484], ["Be", 0.2001, 0.2131, 0.862], ["O", 0.5985, 0.6002, 0.6536], ["O", 0.8392, 0.7232, 0.5305], ["Be", 0.5066, 0.8445, 0.8357], ["Be", 0.2406, 0.2279, 0.38], ["O", 0.9619, 0.0256, 0.7709], ["Be", 0.5398, 0.6447, 0.3216], ["O", 0.9546, 0.1863, 0.2818], ["O", 0.1914, 0.674, 0.7881], ["O", 0.6902, 0.7143, 0.2864], ["Be", 0.9263, 0.8523, 0.5754], ["Be", 0.3768, 0.4189, 0.8012], ["Be", 0.1711, 0.97, 0.4238], ["Be", 0.9616, 0.3481, 0.723], ["Be", 0.6888, 0.4058, 0.4197], ["O", 0.4254, 0.9648, 0.2697], ["Be", 0.0688, 0.5515, 0.4993], ["O", 0.9663, 0.5368, 0.5595], ["O", 0.2733, 0.1303, 0.4168], ["O", 0.3816, 0.5107, 0.573], ["O", 0.7661, 0.4607, 0.479], ["O", 0.8775, 0.0108, 0.8778], ["O", 0.8109, 0.0913, 0.6213], ["Be", 0.2531, 0.0214, 0.8302], ["O", 0.9275, 0.4128, 0.6708], ["Be", 0.6027, 0.8718, 0.5174], ["Be", 0.8894, 0.1, 0.745], ["Be", 0.8138, 0.9576, 0.5975], ["Be", 0.6976, 0.0365, 0.675], ["O", 0.6108, 0.0185, 0.5213], ["Be", 0.3193, 0.2331, 0.6918], ["Be", 0.1032, 0.2882, 0.3014], ["Be", 0.5345, 0.6594, 0.4609], ["Be", 0.9894, 0.0159, 0.8354], ["O", 0.9723, 0.8189, 0.7275], ["O", 0.6093, 0.9692, 0.8777], ["Be", 0.4325, 0.0534, 0.5328], ["O", 0.465, 0.7331, 0.4951], ["Be", 0.8667, 0.9928, 0.4876], ["O", 0.1405, 0.0521, 0.853], ["Be", 0.8429, 0.395, 0.5267], ["Be", 0.6637, 0.7614, 0.6443], ["Be", 0.2978, 0.8302, 0.7756], ["Be", 0.6391, 0.5043, 0.7999], ["Be", 0.9085, 0.4651, 0.433], ["Be", 0.7262, 0.7905, 0.4066], ["Be", 0.9349, 0.7822, 0.4718], ["Be", 0.9626, 0.7733, 0.3687], ["O", 0.3774, 0.7501, 0.61], ["O", 0.2015, 0.088, 0.5718], ["O", 0.9683, 0.5022, 0.2778], ["O", 0.8253, 0.2183, 0.8871], ["Be", 0.4591, 0.2645, 0.8388], ["Be", 0.5946, 0.0918, 0.4635], ["O", 0.5949, 0.5902, 0.5027], ["O", 0.3058, 0.3771, 0.4122], ["O", 0.0916, 0.2581, 0.603], ["O", 0.74, 0.2294, 0.2955], ["Be", 0.7213, 0.5497, 0.5198], ["O", 0.4063, 0.1088, 0.8574], ["O", 0.1213, 0.2469, 0.4972], ["O", 0.4531, 0.8664, 0.7747], ["Be", 0.9989, 0.6761, 0.6032], ["Be", 0.2613, 0.4278, 0.7273], ["O", 0.385, 0.7042, 0.865], ["Be", 0.8097, 0.4044, 0.2984], ["O", 0.7984, 0.3875, 0.3814], ["Be", 0.1693, 0.9372, 0.5382], ["O", 0.0843, 0.9043, 0.4809], ["O", 0.7078, 0.9663, 0.2661], ["Be", 0.178, 0.9895, 0.6306], ["Be", 0.1103, 0.5257, 0.2984], ["O", 0.1255, 0.8181, 0.2468], ["Be", 0.6881, 0.1159, 0.5801], ["O", 0.8416, 0.8505, 0.6372], ["Be", 0.29, 0.0174, 0.7151], ["Be", 0.8441, 0.4931, 0.6946], ["Be", 0.9005, 0.7674, 0.6699], ["O", 0.3155, 0.7755, 0.4118], ["Be", 0.6175, 0.8819, 0.3204], ["O", 0.0385, 0.6141, 0.4381], ["O", 0.5249, 0.5477, 0.8009], ["Be", 0.2763, 0.8261, 0.6043], ["Be", 0.1561, 0.7292, 0.395], ["O", 0.9338, 0.998, 0.5484], ["O", 0.2585, 0.4763, 0.7939], ["O", 0.7694, 0.6581, 0.8057], ["O", 0.7265, 0.9128, 0.3702], ["O", 0.6582, 0.8264, 0.5761], ["Be", 0.4579, 0.4683, 0.3877], ["O", 0.3552, 0.3136, 0.8533], ["O", 0.9227, 0.7073, 0.3057], ["Be", 0.3238, 0.7184, 0.4701], ["Be", 0.9663, 0.2064, 0.6423], ["O", 0.4699, 0.7473, 0.3185], ["Be", 0.2682, 0.3138, 0.4743], ["O", 0.1816, 0.6741, 0.3247], ["Be", 0.2562, 0.6287, 0.647], ["Be", 0.7288, 0.9424, 0.8564], ["Be", 0.8949, 0.6911, 0.7679], ["O", 0.298, 0.9461, 0.6526], ["Be", 0.9338, 0.1717, 0.8852], ["O", 0.2232, 0.6063, 0.5142], ["O", 0.9893, 0.2298, 0.7084], ["Be", 0.4224, 0.2235, 0.4478], ["O", 0.2601, 0.4959, 0.6682], ["O", 0.5851, 0.3442, 0.7972], ["O", 0.6983, 0.4622, 0.2925], ["O", 0.1354, 0.6596, 0.6345], ["Be", 0.4541, 0.085, 0.6463], ["Be", 0.9943, 0.2587, 0.4747], ["O", 0.8565, 0.764, 0.413], ["H", 0.5041, 0.0598, 0.2712], ["H", 0.464, 0.9123, 0.2513], ["H", 0.289, 0.4789, 0.3001], ["H", 0.2259, 0.879, 0.2516], ["H", 0.6598, 0.0718, 0.8833], ["H", 0.4095, 0.6589, 0.8949], ["H", 0.8472, 0.303, 0.8666], ["H", 0.4666, 0.0741, 0.8443]]}, "structure_after_r2scan": {"lattice_angstrom": [[11.0, 0.0, 0.0], [-5.5, 9.526, 0.0], [0.0, 0.0, 22.841]], "sites_fractional": [["Mo", 0.1184, 0.6922, 0.0714], ["S", 0.785, 0.3595, 0.0035], ["S", 0.7852, 0.3596, 0.1407], ["Mo", 0.2856, 0.0256, 0.0716], ["S", 0.951, 0.6923, 0.0033], ["S", 0.9503, 0.6909, 0.1398], ["Mo", 0.1189, 0.192, 0.0726], ["S", 0.7838, 0.8578, 0.0041], ["S", 0.7844, 0.8581, 0.1404], ["Mo", 0.2844, 0.5251, 0.072], ["S", 0.9528, 0.1918, 0.0045], ["S", 0.9512, 0.1925, 0.1405], ["Mo", 0.4525, 0.8594, 0.0711], ["S", 0.118, 0.525, 0.0032], ["S", 0.1185, 0.5263, 0.1402], ["Mo", 0.4513, 0.3589, 0.0725], ["S", 0.1182, 0.0258, 0.0037], ["S", 0.1197, 0.0253, 0.1404], ["Mo", 0.6179, 0.6912, 0.0724], ["S", 0.2847, 0.3582, 0.0039], ["S", 0.2848, 0.3593, 0.1411], ["Mo", 0.7845, 0.0254, 0.0723], ["S", 0.4522, 0.6911, 0.0037], ["S", 0.4513, 0.6925, 0.1404], ["Mo", 0.6186, 0.1935, 0.0723], ["S", 0.2853, 0.8591, 0.0026], ["S", 0.2869, 0.8586, 0.1387], ["Mo", 0.7841, 0.5252, 0.0719], ["S", 0.4523, 0.1937, 0.0037], ["S", 0.4512, 0.1919, 0.1408], ["Mo", 0.9517, 0.859, 0.0721], ["S", 0.6173, 0.5247, 0.0036], ["S", 0.6182, 0.5251, 0.1409], ["Mo", 0.9515, 0.3594, 0.0719], ["S", 0.6195, 0.0281, 0.0044], ["S", 0.6175, 0.026, 0.1402], ["Be", 0.5756, 0.2986, 0.7312], ["Be", 0.0169, 0.499, 0.62], ["Be", 0.7976, 0.1232, 0.2745], ["O", 0.6138, 0.843, 0.6827], ["O", 0.152, 0.1769, 0.3264], ["O", 0.958, 0.371, 0.4789], ["O", 0.4428, 0.166, 0.7043], ["O", 0.1261, 0.8471, 0.3757], ["Be", 0.7641, 0.6159, 0.2887], ["O", 0.9473, 0.9327, 0.267], ["Be", 0.3594, 0.2203, 0.5741], ["O", 0.0075, 0.3993, 0.7868], ["O", 0.9223, 0.5638, 0.7545], ["Be", 0.7708, 0.0374, 0.4049], ["O", 0.1903, 0.4347, 0.2923], ["O", 0.7441, 0.0563, 0.7405], ["Be", 0.0135, 0.8413, 0.2688], ["O", 0.3057, 0.9061, 0.5427], ["O", 0.0657, 0.8391, 0.5956], ["Be", 0.3665, 0.6345, 0.5493], ["Be", 0.4927, 0.4568, 0.5386], ["Be", 0.6159, 0.8968, 0.7507], ["O", 0.7303, 0.8467, 0.4745], ["O", 0.468, 0.4673, 0.3169], ["Be", 0.4573, 0.4932, 0.6344], ["Be", 0.0496, 0.9734, 0.7315], ["O", 0.0935, 0.2583, 0.8631], ["O", 0.3981, 0.3064, 0.5098], ["Be", 0.6568, 0.6901, 0.8034], ["O", 0.5769, 0.0293, 0.6373], ["O", 0.259, 0.9386, 0.7753], ["O", 0.7424, 0.2695, 0.5661], ["Be", 0.1118, 0.3669, 0.8174], ["Be", 0.3457, 0.7385, 0.3457], ["Be", 0.0518, 0.6647, 0.285], ["Be", 0.0969, 0.1465, 0.5537], ["O", 0.6825, 0.4009, 0.6877], ["O", 0.4733, 0.1666, 0.5859], ["Be", 0.2938, 0.6187, 0.8117], ["Be", 0.0109, 0.0745, 0.2957], ["Be", 0.7113, 0.7389, 0.5263], ["Be", 0.0456, 0.5551, 0.7767], ["Be", 0.6916, 0.5145, 0.6412], ["O", 0.8695, 0.6158, 0.6451], ["O", 0.6548, 0.8271, 0.8085], ["O", 0.3623, 0.3196, 0.631], ["Be", 0.2482, 0.375, 0.615], ["Be", 0.732, 0.2259, 0.3609], ["O", 0.4955, 0.1326, 0.4737], ["O", 0.6767, 0.1048, 0.404], ["O", 0.5705, 0.6358, 0.397], ["O", 0.3274, 0.3286, 0.7397], ["Be", 0.5652, 0.4052, 0.3243], ["O", 0.5479, 0.3577, 0.3954], ["O", 0.1816, 0.0616, 0.6908], ["O", 0.6353, 0.4467, 0.5748], ["Be", 0.7814, 0.8652, 0.2653], ["Be", 0.6239, 0.2995, 0.5792], ["Be", 0.5204, 0.8629, 0.6378], ["O", 0.8982, 0.106, 0.4459], ["Be", 0.2072, 0.2102, 0.8636], ["O", 0.6058, 0.5965, 0.6541], ["O", 0.8463, 0.7184, 0.53], ["Be", 0.5134, 0.8429, 0.8357], ["Be", 0.2462, 0.2211, 0.3802], ["O", 0.9694, 0.0205, 0.7713], ["Be", 0.5433, 0.6365, 0.3197], ["O", 0.9541, 0.1773, 0.2861], ["O", 0.2011, 0.6709, 0.7847], ["O", 0.6927, 0.7066, 0.2838], ["Be", 0.9329, 0.8479, 0.575], ["Be", 0.3837, 0.4141, 0.8017], ["Be", 0.1776, 0.9639, 0.4225], ["Be", 0.969, 0.3432, 0.7234], ["Be", 0.6966, 0.4015, 0.4194], ["O", 0.4284, 0.9604, 0.2741], ["Be", 0.0763, 0.5479, 0.4987], ["O", 0.9732, 0.5322, 0.5587], ["O", 0.2819, 0.1237, 0.4157], ["O", 0.3889, 0.5082, 0.5731], ["O", 0.7711, 0.4554, 0.479], ["O", 0.885, 0.0091, 0.8785], ["O", 0.8194, 0.0879, 0.6214], ["Be", 0.261, 0.0181, 0.8307], ["O", 0.9349, 0.4079, 0.6711], ["Be", 0.6119, 0.8681, 0.5169], ["Be", 0.8993, 0.0967, 0.745], ["Be", 0.8211, 0.9539, 0.5972], ["Be", 0.7062, 0.0342, 0.6748], ["O", 0.6269, 0.0167, 0.5204], ["Be", 0.3259, 0.2298, 0.6921], ["Be", 0.1046, 0.2786, 0.3033], ["Be", 0.5418, 0.6556, 0.4601], ["Be", 0.997, 0.0131, 0.8362], ["O", 0.9811, 0.8142, 0.7273], ["O", 0.6163, 0.9642, 0.8791], ["Be", 0.4355, 0.0538, 0.5327], ["O", 0.4726, 0.7302, 0.4943], ["Be", 0.8737, 0.9874, 0.4862], ["O", 0.1484, 0.0493, 0.8535], ["Be", 0.8488, 0.3907, 0.5258], ["Be", 0.671, 0.7577, 0.6443], ["Be", 0.3064, 0.8289, 0.7743], ["Be", 0.6455, 0.5011, 0.8005], ["Be", 0.9179, 0.4583, 0.4312], ["Be", 0.7321, 0.7849, 0.4052], ["Be", 0.9408, 0.7759, 0.471], ["Be", 0.9673, 0.7658, 0.3677], ["O", 0.3841, 0.7472, 0.6103], ["O", 0.2081, 0.0842, 0.5713], ["O", 0.9713, 0.4962, 0.2749], ["O", 0.8291, 0.2163, 0.8876], ["Be", 0.467, 0.2611, 0.8403], ["Be", 0.6043, 0.0879, 0.4637], ["O", 0.601, 0.5854, 0.5021], ["O", 0.3121, 0.3709, 0.4118], ["O", 0.0987, 0.2544, 0.6024], ["O", 0.7419, 0.2236, 0.294], ["Be", 0.7271, 0.5443, 0.5198], ["O", 0.4144, 0.1045, 0.8577], ["O", 0.1274, 0.2418, 0.4963], ["O", 0.4634, 0.869, 0.7748], ["Be", 0.0064, 0.6717, 0.6028], ["Be", 0.2656, 0.4219, 0.7279], ["O", 0.3904, 0.702, 0.8636], ["Be", 0.8125, 0.3973, 0.2945], ["O", 0.8055, 0.3827, 0.381], ["Be", 0.175, 0.933, 0.5374], ["O", 0.0904, 0.8992, 0.4799], ["O", 0.708, 0.9592, 0.2644], ["Be", 0.1847, 0.9857, 0.6303], ["Be", 0.1131, 0.5187, 0.2958], ["O", 0.1288, 0.8137, 0.246], ["Be", 0.6974, 0.1127, 0.5792], ["O", 0.8498, 0.8471, 0.6373], ["Be", 0.2969, 0.0147, 0.7151], ["Be", 0.8502, 0.4877, 0.6949], ["Be", 0.9082, 0.763, 0.6698], ["O", 0.3211, 0.7696, 0.4099], ["Be", 0.6199, 0.8736, 0.319], ["O", 0.0449, 0.6082, 0.4367], ["O", 0.5313, 0.5447, 0.801], ["Be", 0.2839, 0.8237, 0.6037], ["Be", 0.1615, 0.723, 0.3936], ["O", 0.9402, 0.9939, 0.5475], ["O", 0.2646, 0.471, 0.7947], ["O", 0.7764, 0.6546, 0.8054], ["O", 0.7302, 0.9062, 0.3687], ["O", 0.6666, 0.8213, 0.5755], ["Be", 0.4629, 0.4634, 0.3867], ["O", 0.3626, 0.3103, 0.8545], ["O", 0.9255, 0.6999, 0.3048], ["Be", 0.3316, 0.7154, 0.4687], ["Be", 0.9747, 0.203, 0.6424], ["O", 0.4731, 0.738, 0.3172], ["Be", 0.2751, 0.3092, 0.4743], ["O", 0.1845, 0.6668, 0.3227], ["Be", 0.2628, 0.6256, 0.648], ["Be", 0.7358, 0.9377, 0.8575], ["Be", 0.9032, 0.6876, 0.7683], ["O", 0.3051, 0.942, 0.6527], ["Be", 0.9384, 0.1698, 0.886], ["O", 0.2306, 0.6044, 0.5135], ["O", 0.0003, 0.2269, 0.7085], ["Be", 0.4322, 0.2184, 0.4452], ["O", 0.2658, 0.4919, 0.6689], ["O", 0.5915, 0.3412, 0.7979], ["O", 0.7017, 0.4552, 0.2905], ["O", 0.1413, 0.6548, 0.634], ["Be", 0.4617, 0.0822, 0.6465], ["Be", 0.0005, 0.2525, 0.473], ["O", 0.862, 0.7571, 0.4121], ["H", 0.4989, 0.0583, 0.2787], ["H", 0.4774, 0.9242, 0.2509], ["H", 0.2902, 0.4713, 0.2997], ["H", 0.229, 0.8734, 0.2522], ["H", 0.6663, 0.067, 0.8847], ["H", 0.4145, 0.656, 0.8936], ["H", 0.8465, 0.2976, 0.8653], ["H", 0.4752, 0.0701, 0.8446]]}, "definitions": "The barrier for holes is the channel's valence edge less the insulator's, and that for electrons is the insulator's conduction edge less the channel's. By our own rule, the glass's valence edge passes over one filled level for every 20 anions, which in oxides usually puts it 0.2 to 0.7 eV under the highest, and with nitrogen can put it further. Its conduction edge passes over up to as many empty levels that are spread over fewer than ten atoms.", "run_times": ["r²SCAN and HSE06 on the channel in our DFT code, 2 runs (3 to 12 atoms): 8 to 30 s each on 16 vCPUs (AMD EPYC, Intel Xeon).", "melt, quench and vibrations of the glass with PET-MAD, 6 runs (152 atoms): 3,662 to 5,825 s each on 4 vCPUs (AMD EPYC).", "r²SCAN relaxation of the glass in our DFT code, 6 runs (152 atoms): 61 to 230 s each on 16 vCPUs (AMD EPYC, Intel Xeon).", "levels of the glass in our DFT code, once with HSE06 and twice with dielectric-dependent PBE0, 6 runs (152 atoms): 126 to 235 s each on 16 vCPUs (AMD EPYC, Intel Xeon).", "melt and quench of the film with PET-MAD, 16 runs (180 atoms): 1,250 to 4,261 s each on 4 vCPUs (AMD EPYC, Intel Xeon).", "relaxation of the sheet on the film with PET-MAD and D3, 16 runs (216 atoms): 590 to 1,308 s each on 4 vCPUs (AMD EPYC, Intel Xeon).", "r²SCAN+rVV10 relaxation of the stack in our DFT code, 16 runs (216 atoms): 37 to 129 s each on 16 vCPUs (AMD EPYC, Intel Xeon)."]}